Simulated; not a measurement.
{"property": "binding of a point defect to a dislocation", "host": "GaP", "host_structure": "zinc-blende", "dislocation": "30° Shockley partial", "burgers_vector": "1/6⟨112⟩, 2.23 Å long", "line": "⟨110⟩", "glide_plane": "{111}", "core": "Ga core", "form": "glide set, with its core atoms paired along the line", "defect": "C in place of Ga", "series": ["Substitutes for Ga, and its vacancy, at the 30° Shockley partial (Ga core) in GaP, by defect", "C in place of Ga at the dislocations of GaP, by dislocation"], "definition": "The defect's energy in the perfect crystal less that at its best place found at the core, each over the same cell without it, so that a positive value means attraction. The defect is defined by the atoms added and removed, and may take any shape. The main value has the Fermi level at the middle of each method's own gap, and on each side the charge that HSE06 makes stable there, among those found. The cores' own bands keep their filling. The guest has left its site and is bonded to Ga, as when it changes places with a neighbour, both at the core and in the perfect crystal. No start had the guest and that neighbour far apart, which may be lower still.", "cell": "A periodic cell of 576 atoms, 15.4 Å long along the line, has two straight dislocations of opposite sign, joined by a ribbon of intrinsic stacking fault. Each lies 19 Å from the nearest other, and the cell was strained to cancel its mean stress, except along the line. The two cores are chemically unlike, and can carry opposite charges, which shifts each one's electrostatic potential. One dislocation takes the defect.", "method": "Plane-wave PAW DFT in our DFT code, at 0 K, with no vibrations or spin–orbit coupling. Every run has a cutoff of 330 eV (the middle of its fade, and below the program's default for many elements) and Gaussian smearing of 0.01 eV. r²SCAN relaxed the structures, at its own lattice. The values in HSE06 and a dielectric-dependent r²SCAN hybrid (10.7% exact exchange, which is 1/ε∞ in r²SCAN) are single points on those. Each supercell's energy follows our DFT code's search for lower electronic states, magnetic ones included. The reference is a perfect supercell of 576 atoms with the same length along the line. Forces are under 0.02 eV/Å, at the k-point (¼, ¼, ¼). Charged cells have Kumagai and Oba's correction, with r²SCAN's static permittivity (a mean of 11.4), and the two cells are aligned by the potential at the atoms farthest from the cores. A charge counts only where our own test finds its carriers bound to the defect, and not spread through the cell or along a core. A carrier that only a hybrid's own relaxation would trap is missed.", "search": "At the core the learned potential PET-MAD made 62 relaxations, from unlike sites and from random leaps. At each charge of the main search another learned potential relaxed 42 starts. DFT relaxed 37 structures: the lowest of those and some sites picked for their strain or bonding, and at other charges its own lowest and some with a bond opened, and some in which the guest had changed places with a neighbour, on selected bonds only. The perfect crystal was searched likewise, with 12 in DFT, some from such a change of places.", "known_errors": "This kind of calculation missed its small check against measurements. In Si, r²SCAN binds neutral O 44% and neutral B 90% more strongly than measured, and neutral Au 53% more weakly, though measurements average over sites. A weaker check of sites, mostly against images of nitride alloys, passed with 9 of 10: in eight cases in GaN, AlN and diamond (four from one experiment) r²SCAN puts the solute on the observed side of the core, as its size alone would, and in GaN it picks the dislocation that gathers more Al, but not the one that gathers more Mg. Binding energies in other hosts, and the charge levels, are unchecked. In 15 repeats, a cell with 1.8 times the atoms changed r²SCAN's binding by 0.025 eV (3%) on average, and by up to 0.08 eV (20%) for a charged dopant in GaAs. In 5, a longer line changed it by 0.016 eV (1%) on average. In 29 random cases, two searches from different seeds, one twice as wide and neither with exchanges of atoms, gave main values within 0.05 eV in 25. For a vacancy and an interstitial in SiC they differed by 0.6 and 0.7 eV (19 and 66%). In 6 cases the energy at some charge differed by over 0.1 eV, so the other charges and the levels are less sure. On 67 bindings in 14 semiconductors, r²SCAN in VASP differed by 0.024 eV (2%) on average, and at most by 0.18 eV (43%), for Cu in InP. That leaves out five in which VASP ended in another spin state, and those in which it gave no value. In 58 tests of r²SCAN, PBEsol and RPBE on small cells, these settings gave forces within 0.5% of those at 600 eV with the default cores.", "doubts": ["A charged defect's binding here includes the electrostatic potential of a charged line, which depends on the distance to the other core, and in a real crystal on its screening."], "charge": {"at_the_core": 1, "in_the_perfect_crystal": 1}, "binding_energy_eV": {"r²SCAN": 1.78, "HSE06": 1.84, "dielectric-dependent r²SCAN hybrid": 1.85}, "agreement": "All find attraction. They span 0.07 eV, or 4% of their mean size.", "by_charge": {"+3": {"r²SCAN at the core": "1 P + 3 Ga at 1.83–2.10 Å, 0.0 μB, but not stable while the clean core is neutral, so the core itself may hold these carriers", "r²SCAN in the perfect crystal": "not calculated"}, "+2": {"r²SCAN at the core": "1 P + 3 Ga at 1.83–2.10 Å, 1.0 μB, but not stable while the clean core is neutral, so the core itself may hold these carriers", "r²SCAN in the perfect crystal": "not calculated"}, "+1": {"r²SCAN at the core": "1 P + 3 Ga at 1.83–2.10 Å, 0.0 μB", "r²SCAN in the perfect crystal": "1 P + 3 Ga at 1.82–2.14 Å, 0.0 μB", "binding_eV": {"r²SCAN": 1.78, "HSE06": 1.84}}, "0": {"r²SCAN at the core": "1 P + 3 Ga at 1.82–2.11 Å, 1.0 μB", "r²SCAN in the perfect crystal": "1 P + 3 Ga at 1.83–2.12 Å, 1.0 μB", "binding_eV": {"r²SCAN": 1.57, "HSE06": 1.62}}, "−1": {"r²SCAN at the core": "1 P + 3 Ga at 1.84–2.09 Å, 0.0 μB", "r²SCAN in the perfect crystal": "3 P at 1.82–1.83 Å, 0.0 μB", "binding_eV": {"r²SCAN": 1.33, "HSE06": 1.37}}, "−3": {"r²SCAN at the core": "changes the other dislocation's bonds, probably by passing carriers to it", "r²SCAN in the perfect crystal": "not calculated"}}, "charge_levels": {"about": "Transitions between the charges that count, in eV above the perfect crystal's valence edge, so with no shallow, hydrogen-like ones. HSE06 has only the charges that r²SCAN makes stable, or nearly so, in or near its gap, at the core or in the crystal. The core's are given only within the window in which the clean core stays neutral, as judged by the clean array's bands and by opening a bond to trap two carriers.", "r²SCAN": {"crystal's_gap": 1.85, "in_the_perfect_crystal": {"+1/0": 1.11, "0/−1": 1.2}, "window": [0.42, 1.47], "at_the_core": {"+1/0": 1.32, "0/−1": 1.43}, "binding_eV_with_the_Fermi_level_at_the_window's_ends": [1.78, 1.33]}, "HSE06": {"crystal's_gap": 2.23, "in_the_perfect_crystal": {"+1/−1": 1.46}, "window": [0.71, 1.96], "at_the_core": {"+1/0": 1.69, "0/−1": 1.7}, "binding_eV_with_the_Fermi_level_at_the_window's_ends": [1.84, 1.37]}}, "by_place": {"about": "r²SCAN's binding at each unlike place that it relaxed, with the charge +1 there and in the perfect crystal. In the crystal the guest has changed places with a neighbour, so a place where it has kept its site is omitted, unless that is the best. Where the guest has left its site, x and y are its own, and the volume is that site's.", "columns": ["x from the core's middle (Å)", "y", "the clean site's volume (% over the crystal's)", "nearest atoms", "binding (eV)"], "rows": [[0.0, 2.8, 1.9, "1 P + 3 Ga at 1.83–2.10 Å", 1.78], [-1.8, -0.1, 1.9, "1 P + 3 Ga at 1.82–2.13 Å", 1.65], [1.9, -0.1, 1.2, "1 P + 3 Ga at 1.81–2.15 Å", 1.58], [-1.7, -0.1, 1.2, "1 P + 3 Ga at 1.87–2.13 Å", 1.25], [1.8, -0.1, 1.9, "1 P + 3 Ga at 1.86–2.15 Å", 1.2], [0.0, 3.1, -1.6, "1 P + 3 Ga at 1.78–2.14 Å", 0.67]]}, "structures_in_r²SCAN": {"about": "Of the main states. Atoms are given in Å from the guest, with z along the line, and at the core y normal to {111}. The crystal's nearest neighbours are 2.36 Å apart. A Löwdin charge depends on its basis, and suits only a comparison of the two places.", "clean_core": {"period_ang": 7.71, "in_7.71_ang_of_line": {"rings_of_3_4_5_or_7_atoms": {"5": 3}, "atoms_without_their_four_usual_neighbours": {"Ga bonded to 1 Ga and 3 P": 2}}, "shortest_and_longest_bonds_ang": {"Ga–P": [2.32, 2.46], "Ga–Ga": [2.48, 2.48]}, "least_and_greatest_bond_angle_deg": [88, 128]}, "at_the_core": {"ang_from_the_core's_middle": 2.9, "side": "the extra half-plane's (compressed)", "clean_site's_Voronoi_volume_percent_over_the_crystal's": 1.9, "clean_site's_neighbours": {"Ga": 1, "P": 3}, "electron's_potential_energy_at_the_clean_site_over_the_far_atoms'_eV": 0.72, "nearest_atoms": "1 P + 3 Ga at 1.83–2.10 Å", "ang_off_its_site": 2.17, "host_atoms_that_moved_over_0.3_bonds": 1, "Lowdin_charge_e": -0.74, "moment_added_to_the_cell_muB": 0.0, "charge_correction_eV": 0.07, "shape": "The guest has left its site and is bonded to Ga, as when it changes places with a neighbour. The clean site is the one that it has left.", "atoms": ["C 0.00 0.00 0.00", "P 0.03 -1.76 0.50", "Ga -0.90 0.69 -1.73", "Ga 1.94 0.75 -0.17", "Ga -0.95 0.87 1.65", "P 1.78 -2.96 -0.38", "P -1.87 -2.95 0.20", "P 3.26 0.06 1.65", "P -3.18 0.07 -1.81", "P 0.04 0.20 3.70", "Ga 0.08 -2.04 3.15", "P -3.18 0.07 2.00", "P -1.04 3.10 -1.94", "P 2.19 3.13 -0.18", "P -1.06 3.21 1.82", "P 3.21 0.08 -2.13", "P 0.04 0.12 -3.88", "Ga -3.03 -2.26 -1.79", "Ga 3.19 -2.30 1.47"]}, "in_the_perfect_crystal": {"nearest_atoms": "1 P + 3 Ga at 1.82–2.14 Å", "ang_off_its_site": 2.14, "host_atoms_that_moved_over_0.3_bonds": 1, "Lowdin_charge_e": -0.74, "moment_added_to_the_cell_muB": 0.0, "charge_correction_eV": 0.07, "shape": "The guest has left its site and is bonded to Ga, as when it changes places with a neighbour.", "atoms": ["C 0.00 0.00 0.00", "P 0.00 -1.81 0.00", "Ga 1.96 0.84 0.00", "Ga -0.98 0.84 -1.70", "Ga -0.98 0.84 1.70", "P -2.07 -2.80 0.00", "P 1.04 -2.80 1.80", "P 1.04 -2.80 -1.80", "P -3.28 0.24 -1.90", "P 3.28 0.24 -1.90", "P -3.28 0.24 1.90", "P 3.28 0.24 1.90", "P 0.00 0.24 -3.80", "P 0.00 0.24 3.80", "P -1.08 3.25 1.88", "P -1.08 3.25 -1.88", "P 2.17 3.25 0.00"]}}, "run_times": ["r²SCAN relaxation of the host alone in the dipole's cell, with a search for lower electronic states, in our DFT code (576 atoms): 46 s on one H200.", "a search of a defect's sites and shapes, with the learned potential PET-MAD, 2 runs (576 atoms): 317 to 343 s each on 16 vCPUs (AMD EPYC 9755).", "r²SCAN relaxation of the defect in the dipole's cell, with a search for lower electronic states, in our DFT code, 37 runs (576 atoms): 42 to 144 s each on one H100.", "relaxations with a learned potential, and not DFT, 10 runs (576 atoms): 5 to 11 s each on one shared H100.", "r²SCAN relaxation of the host after the guest has left, in the dipole's cell, with a search for lower electronic states, in our DFT code, 5 runs (576 atoms): 44 to 53 s each on one H100.", "HSE06 single point of the defect in the dipole's cell, with a search for lower electronic states, in our DFT code, 5 runs (576 atoms): 88 to 103 s each on one H100.", "HSE06 single point of the host alone in the dipole's cell, with a search for lower electronic states, in our DFT code (576 atoms): 86 s on one H100.", "r²SCAN relaxation of carriers that the clean core traps, in the dipole's cell, with a search for lower electronic states, in our DFT code, 2 runs (576 atoms): 43 to 76 s each on one H100.", "HSE06 single point of carriers that the clean core traps, in the dipole's cell, with a search for lower electronic states, in our DFT code (576 atoms): 87 s on one H100.", "dielectric-dependent r²SCAN hybrid single point of the defect in the dipole's cell, with a search for lower electronic states, in our DFT code (576 atoms): 115 s on one H100.", "dielectric-dependent r²SCAN hybrid single point of the host alone in the dipole's cell, with a search for lower electronic states, in our DFT code (576 atoms): 116 s on one H200.", "r²SCAN relaxation of the host alone in the perfect supercell, with a search for lower electronic states, in our DFT code (576 atoms): 35 s on one H200.", "r²SCAN relaxation of the defect in the perfect supercell, with a search for lower electronic states, in our DFT code, 12 runs (576 atoms): 42 to 150 s each on one H100.", "HSE06 single point of the defect in the perfect supercell, with a search for lower electronic states, in our DFT code, 3 runs (576 atoms): 86 to 100 s each on one H100.", "HSE06 single point of the host alone in the perfect supercell, with a search for lower electronic states, in our DFT code (576 atoms): 79 s on one H200.", "dielectric-dependent r²SCAN hybrid single point of the defect in the perfect supercell, with a search for lower electronic states, in our DFT code (576 atoms): 120 s on one H100.", "dielectric-dependent r²SCAN hybrid single point of the host alone in the perfect supercell, with a search for lower electronic states, in our DFT code (576 atoms): 112 s on one H200."]}